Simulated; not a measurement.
{"material": "amorphous SiO₂/largely crystalline HfO₂ with an oxide layer of 75% Mg and 25% Ba", "family": "dipole layers between amorphous silica and largely crystalline hafnia", "design": {"dopant": "Mg", "codopant": "Ba", "share": 25}, "added_cations_1e14_per_cm2": {"Ba": 1.81, "Mg": 5.44}, "method": "Learned potentials made this structure. NEP89 quenched the two films, and PET-MAD relaxed them, and then, with every mass set to 25 u, melted the middle of the stack at 5000 K, held it at 3200 K for 4.5 ps, cooled it to 1400 K in 9 ps and then to 100 K, and relaxed it. r²SCAN at 500 eV (PAW, Γ point, dipole correction) then relaxed it for up to 12 steps, towards 0.12 eV/Å. Atoms tagged 0 stayed where the potentials put them, and those tagged 2 moved as one body. The undoped stacks' and crystalline oxides' values were calculated beforehand in the DFT code, with the same PAW files. A threshold shift is the vacuum step of a blank, which is the same stack with a layer of HfO₂, less this stack's.", "check_against_measurements": "This method missed its check: for six elements, differences between mean shifts were 0.32 V off, where 0.25 was allowed and predicting no change gives 0.44. That supports a large change's direction, and not its size. The other quantities are unchecked. No measured shift was compared for Ba.", "limits": "There is no silicon channel, gate metal or fixed charge, and the layer was put at the interface by hand. The potentials have no explicit long-range electrostatics. PET-MAD's energies favour large dipoles more than r²SCAN's do, so it probably exaggerates differences between layers. The slab's free faces can set its gap. The melt's height is fixed by an assumed volume for each oxide, which the added thickness mostly repeats.", "note": "This is one small glass. Its step scatters from glass to glass by 0.6 to 1.2 V, depending on the layer, so only the mean of many is a prediction. A state's shares are as the DFT code divides it among the atoms, and another division would give other shares.", "zero_of_the_shifts": "The blank only adds HfO₂ to HfO₂, which should shift nothing, yet its vacuum step lies 0.26 ± 0.05 V from that of the stack with no layer, for an unknown cause. So the zero of these shifts is unsure by about that much, and those from the blank were mostly more negative than the measured ones.", "threshold_shift_of_all_cells_V": {"mean": -0.705, "standard_error": 0.079, "cells": 128, "mean_from_the_stack_with_no_layer": -0.441}, "r2SCAN": {"vacuum_step_hafnia_less_silica_eV": -0.917, "slab_gap_eV": 4.34, "highest_filled_state_shares": {"O": 0.95, "Si": 0.04, "Hf": 0.0, "Ba": 0.0, "Mg": 0.0}, "lowest_empty_state_shares": {"O": 0.39, "Si": 0.0, "Hf": 0.6, "Ba": 0.0, "Mg": 0.0}, "threshold_shift_V": -0.422, "largest_force_left_eV_per_angstrom": 0.091, "dopants": {"Ba": {"effective_coordination_number": 4.98, "oxygen_bond_angstrom": 2.734, "share_of_its_oxygens_on_Si": 0.6, "share_of_its_oxygens_on_Hf": 0.5}, "Mg": {"effective_coordination_number": 4.24, "oxygen_bond_angstrom": 1.995, "share_of_its_oxygens_on_Si": 0.59, "share_of_its_oxygens_on_Hf": 0.59}}, "Si_O_Si_bridges": 41, "oxygens_on_one_Si": 15, "O_O_bonds": 0}, "structure_from_the_learned_potentials": {"cell_angstrom": [10.5, 10.5, 29.0], "elements": "O Si O O O O Si O O O Si O O O Si O O Si O Si O Si O O O Si O Si Si O Si Si O O O O Si O O O O O Si O O O O O Si Si Si Si O O O O O O O O Si O O Si Si Si O O Si O Si O Hf O O O Hf Hf Hf O O O Hf Hf O O O Hf Hf O O Hf O O O O Hf O O Hf Hf Hf O O O O O O Hf O Hf O O O O O Hf O Hf Hf O Hf O Hf O O O O O O Hf O Hf O O O O O Hf Hf O O O O O O Ba Mg O Mg O Mg Mg O O O Ba Mg Mg O", "tags": "1010111101100101101110101000101111011100001000010010101001000001011011002222222111221221121211111221122211222111212121212121212122112212121112111111111111111111", "positions_angstrom": [[1.332, 2.477, 13.36], [9.276, 6.598, 8.942], [2.697, 0.633, 11.36], [2.996, 5.014, 5.225], [6.928, 2.474, 11.083], [6.102, 7.496, 11.281], [9.352, 5.424, 11.664], [10.493, 2.072, 10.932], [1.563, 6.036, 6.956], [8.676, 6.263, 10.402], [2.217, 3.696, 13.92], [9.256, 2.443, 7.51], [2.486, 1.594, 8.95], [8.2, 0.018, 15.674], [8.118, 1.306, 7.399], [6.767, 10.171, 11.053], [2.075, 5.264, 13.399], [5.619, 5.34, 8.496], [4.919, 1.247, 10.186], [3.43, 0.674, 9.919], [8.606, 4.096, 12.223], [3.418, 9.474, 7.479], [3.808, 3.359, 14.032], [8.483, 7.932, 8.424], [1.37, 8.167, 16.599], [4.455, 5.193, 5.928], [5.246, 6.572, 5.566], [1.819, 4.564, 6.293], [1.172, 9.168, 15.292], [4.248, 5.209, 7.586], [9.487, 0.752, 16.291], [0.773, 3.44, 10.407], [9.452, 6.524, 12.807], [0.221, 4.842, 11.031], [0.328, 7.123, 8.889], [6.224, 4.905, 12.398], [5.941, 8.982, 11.978], [2.151, 3.038, 11.138], [0.644, 3.569, 8.797], [4.739, 2.2, 7.642], [10.146, 8.079, 6.515], [4.772, 8.794, 6.904], [1.277, 1.599, 11.918], [6.522, 4.073, 7.977], [7.016, 1.912, 6.365], [3.622, 9.763, 9.082], [6.17, 6.789, 8.024], [5.173, 0.489, 14.546], [5.922, 2.996, 6.886], [5.887, 7.631, 6.651], [6.533, 1.148, 10.243], [8.675, 8.676, 6.998], [9.458, 2.267, 15.864], [8.685, 10.321, 7.047], [0.708, 0.157, 12.506], [0.257, 4.085, 6.19], [2.465, 3.141, 6.814], [0.026, 8.545, 14.359], [2.119, 8.528, 7.332], [7.323, 1.287, 8.813], [10.026, 3.853, 7.643], [3.101, 0.407, 6.746], [5.366, 3.873, 5.626], [5.483, 5.984, 11.438], [0.922, 7.451, 7.395], [7.113, 3.51, 12.35], [6.705, 2.597, 13.596], [9.201, 5.213, 8.043], [3.05, 6.583, 12.96], [5.535, 5.209, 10.04], [3.167, 1.871, 7.494], [7.318, 8.254, 6.161], [9.722, 2.452, 22.245], [8.368, 9.455, 23.706], [3.117, 5.951, 23.715], [8.367, 5.951, 23.707], [9.735, 5.95, 22.238], [7.066, 4.199, 23.344], [9.735, 9.452, 22.237], [1.356, 4.594, 19.417], [5.761, 8.739, 16.298], [5.299, 4.378, 18.711], [1.82, 7.701, 23.345], [7.072, 7.702, 23.337], [9.734, 2.35, 20.123], [8.309, 0.715, 21.755], [5.918, 2.453, 23.773], [1.06, 6.115, 17.324], [3.955, 3.892, 16.127], [3.059, 4.194, 21.764], [9.306, 7.928, 17.816], [1.813, 0.703, 23.352], [1.877, 3.777, 15.515], [4.391, 9.349, 20.15], [7.267, 2.017, 18.864], [9.677, 9.387, 20.049], [5.039, 6.166, 17.889], [0.665, 2.452, 23.775], [5.588, 4.199, 21.96], [5.429, 2.351, 18.295], [3.284, 4.176, 19.495], [4.483, 5.952, 22.243], [0.339, 4.199, 21.962], [5.927, 5.957, 23.765], [2.606, 9.537, 14.626], [5.247, 5.43, 16.115], [3.072, 7.704, 21.761], [5.587, 0.706, 21.961], [4.471, 2.453, 22.252], [7.219, 9.624, 19.332], [8.481, 0.742, 19.641], [3.935, 6.094, 20.003], [5.928, 9.45, 23.767], [3.969, 7.918, 18.042], [5.598, 7.703, 21.949], [0.165, 5.886, 15.544], [7.066, 0.704, 23.344], [0.464, 10.417, 16.136], [4.482, 9.453, 22.245], [4.749, 9.076, 14.604], [3.109, 2.454, 23.733], [2.878, 7.96, 19.72], [8.31, 4.192, 21.756], [9.969, 4.243, 19.509], [0.676, 5.955, 23.769], [9.3, 6.022, 20.108], [3.116, 9.454, 23.717], [4.189, 2.406, 20.132], [0.339, 0.706, 21.962], [3.058, 0.715, 21.766], [0.366, 9.25, 18.184], [1.117, 7.362, 18.96], [1.814, 4.199, 23.352], [8.359, 2.453, 23.724], [1.877, 7.615, 12.556], [0.35, 7.702, 21.952], [4.423, 9.359, 12.349], [8.322, 7.704, 21.751], [5.533, 9.234, 18.271], [8.326, 7.776, 19.537], [6.618, 7.219, 18.586], [0.675, 9.449, 23.768], [9.579, 0.466, 17.948], [5.592, 2.641, 16.331], [3.911, 6.07, 11.71], [6.641, 8.818, 13.442], [9.392, 9.142, 12.005], [6.82, 1.422, 15.223], [4.696, 0.488, 18.144], [3.356, 0.59, 19.742], [10.02, 4.655, 17.621], [4.854, 1.907, 13.364], [2.385, 9.525, 12.576], [3.356, 2.924, 17.807], [1.955, 9.813, 19.216], [2.977, 5.446, 17.448], [8.107, 7.675, 15.45], [0.549, 6.691, 13.831], [10.393, 3.891, 15.843], [4.015, 7.164, 14.1]]}, "structure_after_r2SCAN": {"cell_angstrom": [10.5, 10.5, 29.0], "elements": "O Si O O O O Si O O O Si O O O Si O O Si O Si O Si O O O Si O Si Si O Si Si O O O O Si O O O O O Si O O O O O Si Si Si Si O O O O O O O O Si O O Si Si Si O O Si O Si O Hf O O O Hf Hf Hf O O O Hf Hf O O O Hf Hf O O Hf O O O O Hf O O Hf Hf Hf O O O O O O Hf O Hf O O O O O Hf O Hf Hf O Hf O Hf O O O O O O Hf O Hf O O O O O Hf Hf O O O O O O Ba Mg O Mg O Mg Mg O O O Ba Mg Mg O", "tags": "1010111101100101101110101000101111011100001000010010101001000001011011002222222111221221121211111221122211222111212121212121212122112212121112111111111111111111", "positions_angstrom": [[1.628, 2.64, 13.408], [9.276, 6.598, 8.942], [2.721, 0.658, 11.348], [2.996, 5.014, 5.225], [6.984, 2.495, 11.129], [6.192, 7.568, 11.382], [9.487, 5.517, 11.678], [10.579, 2.167, 11.054], [1.563, 6.036, 6.956], [8.72, 6.266, 10.417], [2.392, 3.861, 14.103], [9.256, 2.443, 7.51], [2.486, 1.594, 8.95], [8.364, 0.225, 15.888], [8.118, 1.306, 7.399], [6.83, 10.231, 11.125], [2.202, 5.42, 13.59], [5.619, 5.34, 8.496], [4.956, 1.249, 10.168], [3.458, 0.685, 9.914], [8.735, 4.182, 12.229], [3.418, 9.474, 7.479], [3.999, 3.6, 14.242], [8.483, 7.932, 8.424], [1.547, 8.369, 16.804], [4.455, 5.193, 5.928], [5.246, 6.572, 5.566], [1.819, 4.564, 6.293], [1.317, 9.342, 15.484], [4.248, 5.209, 7.586], [9.657, 0.947, 16.518], [0.843, 3.495, 10.415], [9.633, 6.63, 12.809], [0.343, 4.925, 11.021], [0.328, 7.123, 8.889], [6.326, 4.934, 12.351], [6.032, 9.054, 12.088], [2.253, 3.093, 11.083], [0.644, 3.569, 8.797], [4.739, 2.2, 7.642], [10.146, 8.079, 6.515], [4.772, 8.794, 6.904], [1.42, 1.726, 11.989], [6.522, 4.073, 7.977], [7.016, 1.912, 6.365], [3.622, 9.763, 9.082], [6.17, 6.789, 8.024], [5.325, 0.661, 14.644], [5.922, 2.996, 6.886], [5.887, 7.631, 6.651], [6.565, 1.174, 10.274], [8.675, 8.676, 6.998], [9.662, 2.463, 16.098], [8.685, 10.321, 7.047], [0.849, 0.337, 12.707], [0.257, 4.085, 6.19], [2.465, 3.141, 6.814], [0.155, 8.704, 14.57], [2.119, 8.528, 7.332], [7.323, 1.287, 8.813], [10.026, 3.853, 7.643], [3.101, 0.407, 6.746], [5.366, 3.873, 5.626], [5.555, 6.058, 11.471], [0.922, 7.451, 7.395], [7.255, 3.574, 12.358], [6.908, 2.728, 13.676], [9.201, 5.213, 8.043], [3.179, 6.737, 13.149], [5.466, 5.319, 10.046], [3.167, 1.871, 7.494], [7.318, 8.254, 6.161], [9.902, 2.655, 22.498], [8.547, 9.659, 23.959], [3.296, 6.154, 23.969], [8.547, 6.154, 23.96], [9.915, 6.154, 22.492], [7.245, 4.402, 23.598], [9.915, 9.656, 22.49], [1.564, 4.755, 19.69], [5.884, 8.993, 16.486], [5.49, 4.564, 18.938], [2.0, 7.904, 23.599], [7.252, 7.905, 23.59], [9.886, 2.559, 20.369], [8.488, 0.919, 22.008], [6.097, 2.657, 24.027], [1.249, 6.341, 17.52], [4.11, 4.101, 16.344], [3.239, 4.397, 22.018], [9.513, 8.125, 18.064], [1.992, 0.907, 23.606], [2.018, 3.912, 15.69], [4.585, 9.548, 20.396], [7.436, 2.156, 19.05], [9.866, 9.587, 20.286], [5.231, 6.354, 18.122], [0.844, 2.655, 24.028], [5.768, 4.402, 22.214], [5.603, 2.543, 18.492], [3.487, 4.367, 19.761], [4.662, 6.155, 22.496], [0.519, 4.402, 22.215], [6.107, 6.16, 24.018], [2.744, 9.711, 14.801], [5.442, 5.619, 16.351], [3.251, 7.907, 22.014], [5.766, 0.909, 22.214], [4.65, 2.656, 22.505], [7.399, 9.804, 19.577], [8.662, 0.938, 19.881], [4.129, 6.29, 20.249], [6.108, 9.653, 24.02], [4.172, 8.109, 18.306], [5.777, 7.906, 22.202], [0.314, 6.092, 15.746], [7.245, 0.908, 23.597], [0.613, 10.589, 16.34], [4.662, 9.656, 22.498], [4.889, 9.253, 14.76], [3.288, 2.658, 23.987], [3.074, 8.155, 19.973], [8.489, 4.396, 22.01], [10.174, 4.455, 19.773], [0.855, 6.158, 24.022], [9.511, 6.237, 20.36], [3.296, 9.658, 23.97], [4.394, 2.597, 20.369], [0.518, 0.909, 22.215], [3.237, 0.918, 22.019], [0.564, 9.455, 18.417], [1.334, 7.556, 19.167], [1.994, 4.402, 23.605], [8.539, 2.657, 23.978], [2.008, 7.766, 12.742], [0.529, 7.906, 22.205], [4.527, 9.46, 12.48], [8.502, 7.907, 22.005], [5.709, 9.441, 18.5], [8.514, 7.979, 19.777], [6.841, 7.412, 18.749], [0.854, 9.652, 24.021], [9.75, 0.656, 18.169], [5.738, 2.815, 16.517], [4.027, 6.182, 11.907], [6.76, 8.936, 13.551], [9.449, 9.387, 12.298], [6.961, 1.598, 15.382], [4.862, 0.685, 18.379], [3.547, 0.78, 19.993], [10.245, 4.874, 17.881], [5.023, 2.154, 13.557], [2.505, 9.671, 12.73], [3.539, 3.145, 18.036], [2.141, 10.005, 19.468], [3.154, 5.653, 17.645], [8.252, 7.888, 15.771], [0.641, 6.841, 13.974], [10.563, 4.104, 16.095], [4.13, 7.328, 14.302]]}, "run_times": ["melt and quench of 2 cells with the learned potential PET-MAD, 64 runs (160 atoms): 1,922 to 4,741 s each on 4 vCPUs (AMD EPYC, Intel Xeon).", "r²SCAN relaxation, 128 runs (160 atoms): 96 to 1,049 s each on 16 vCPUs (AMD EPYC, Intel Xeon).", "HSE06 single point, 4 runs (160 atoms): 416 to 700 s each on 16 vCPUs (AMD EPYC, Intel Xeon)."]}